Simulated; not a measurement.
{"formula": "FeRu4ZnGa2", "space_group": "P4/mmm", "property": "electric field gradients and quadrupole couplings", "method": {"name": "r²SCAN", "program": "dft", "known_error": "In our tests on 74 crystals, none a known magnet or with a U, 83 quadrupole couplings lay typically 10% from the measured ones, but small ones can be far off, and in four salts with nearly degenerate d orbitals Fe's Mössbauer splittings were mostly 1.6 to 3 times too large."}, "notes": ["The gradients are for atoms at rest. Vzz is the tensor's principal value of largest size. A coupling is the size of eQVzz/h, for the isotope's tabulated quadrupole moment Q (Stone, IAEA, INDC(NDS)-0833, 2021). A site's number counts its element's sites in the structure's order.", "The remaining notes are on the crystal's structure and ground state.", "r²SCAN puts the magnetic metals Cr, Fe and Co too low in energy beside many of their compounds, so one that has been made can seem unstable, most of all where that element is among its competing phases.", "r²SCAN can give a metal moments that are too large, or that the real one lacks, and can choose the wrong order."], "caution": "Some of these results are doubtful; see the notes after them.", "structure": {"cell": {"a": 4.21, "c": 5.988}, "sites": [["Fe", "1a", 0, 0, 0], ["Ru", "4i", 0, 0.5, 0.2461], ["Zn", "1d", 0.5, 0.5, 0.5], ["Ga", "1b", 0, 0, 0.5], ["Ga", "1c", 0.5, 0.5, 0]], "relaxed_in": "r²SCAN", "starting_structure": "a calculated one from the Open Quantum Materials Database"}, "values": {"sites": {"Fe": {"Vzz_1e21_V_per_m2": -0.29, "asymmetry": 0.88}, "Ru": {"Vzz_1e21_V_per_m2": 1.91, "asymmetry": 0.36, "isotope": "101Ru", "quadrupole_coupling_size_MHz": 21.3, "highest_NQR_line_MHz": 6.23}, "Zn": {"Vzz_1e21_V_per_m2": 0.09, "asymmetry": 0.1, "isotope": "67Zn", "quadrupole_coupling_size_MHz": 0.272, "highest_NQR_line_MHz": 0.082}, "Ga1": {"Vzz_1e21_V_per_m2": -0.67, "asymmetry": 0.27, "Vzz_axis": "along c", "isotope": "69Ga", "quadrupole_coupling_size_MHz": 2.79, "highest_NQR_line_MHz": 1.41}, "Ga2": {"Vzz_1e21_V_per_m2": 0.53, "asymmetry": 0.12, "Vzz_axis": "along c", "isotope": "69Ga", "quadrupole_coupling_size_MHz": 2.19, "highest_NQR_line_MHz": 1.1}}}, "ground_state": {"method": "r²SCAN", "program": "dft", "energy_above_hull_meV_per_atom": 43, "magnetic_order": "antiferromagnetic"}, "notes_on_the_results": {"notes": ["By Löwdin's projections, Ga1's p orbital along the axis of Vzz holds 0.84 electrons, and the two across it 0.85 each on average; Ga2's p orbital along the axis of Vzz holds 0.84 electrons, and the two across it 0.83 each on average. These counts move charge from anions to cations, so they compare only between sites with like neighbours, and to about 0.03 electron. In our tests an imbalance of under 0.2 electron followed the gradient poorly.", "At Fe, Ru and Zn, a coarser mesh of k-points may change the gradient by up to a quarter, or by 0.04 × 10²¹ V/m² where it is small.", "The gradients are those of the magnetic state, whose order, uneven filling of the orbitals or slight distortion can give a site a gradient or an asymmetry that the structure's symmetry forbids. Where it makes a site's atoms differ, the largest is given. Vzz runs from +1.59 to +1.91 at Ru. An NQR line leaves out the hyperfine field of that order, which would split it.", "Where the asymmetry is near 1, Vzz's sign and axis say little."]}, "run_times": {"this_property": ["r²SCAN single point with electric field gradients, 2 runs (16 atoms, spin-polarised): 33 s (432 k-points) and 83 s (864 k-points) on 16 vCPUs (AMD EPYC).", "r²SCAN single point (16 atoms, 432 k-points, spin-polarised): 40 s on 16 vCPUs (AMD EPYC).", "Together these used 42 vCPU-minutes."]}}